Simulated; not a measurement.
{"formula": "BaSi", "space_group": "Cmcm", "property": "Seebeck coefficient against doping and temperature", "of": {"carriers": "holes"}, "method": {"name": "Boltzmann equation at a constant relaxation time, on r²SCAN's bands with spin–orbit coupling", "program": "The DFT code and BoltzTraP2 26.3.1", "known_error": "In our tests on six undoped semimetals at 300 K, it had the wrong sign in four, and missed the measured coefficients by 9 to 177 μV/K. In later tests with the DFT code on ScAs and WSi₂, whose bands overlap by over 1 eV, it had the right signs, and missed their small coefficients by up to 7 μV/K. Our only test on a doped crystal whose bands overlap by over 0.1 eV in r²SCAN was Cu₃SbSe₄, which is really a semiconductor, and there it missed measured coefficients by up to 340 μV/K."}, "notes": ["BoltzTraP2 interpolated the bands from 837 k-points that symmetry leaves distinct, and misses further points near the edges by about 5 meV.", "Each mass is that of one parabolic band with as many holes and the same conductivity or Seebeck coefficient. Those are of the holes alone, and count the undoped crystal's own among them.", "The values without an axis are for grains of all orientations side by side.", "While one sign of carrier conducts, the coefficient depends on how the relaxation time changes with energy, and not on its length. The second set of values has scattering in proportion to the density of states, which in doped crystals missed measurements by more, nearly always falling short, and sometimes had the wrong sign. Among undoped semimetals it had the measured sign in CoSi, NbP, NbAs, TaAs and ScAs, but on r²SCAN's bands not in Fe₂VAl.", "Doping only moves the Fermi level in the static crystal's bands, which is crude at 10²¹ per cm³. Phonon drag and polarons are left out, and whether the crystal can be so doped or so heated isn't calculated."], "caution": "Some of these results are doubtful; see the notes after them.", "structure": {"cell": {"a": 5.063, "b": 12.053, "c": 4.146}, "sites": [["Ba", "4c", 0, 0.1392, 0.25], ["Si", "4c", 0, 0.4425, 0.25]], "relaxed_in": "r²SCAN", "starting_structure": "a measured one from the Crystallography Open Database"}, "values": {"net_doping_per_cm3": [1e+18, 1e+19, 1e+20, 1e+21], "seebeck_coefficient_microvolt_per_K": {"300 K": [-3, -3, -2, 13], "600 K": [-3, -3, 0, 20], "900 K": [-7, -6, -3, 20]}, "seebeck_coefficient_with_scattering_by_density_of_states_microvolt_per_K": {"300 K": [38, 38, 42, 2], "600 K": [51, 50, 50, 8], "900 K": [48, 48, 46, 12]}, "seebeck_coefficient_by_axis_microvolt_per_K": {"a": {"300 K": [-1, -1, 2, 15], "600 K": [0, 0, 4, 27], "900 K": [-4, -4, 1, 32]}, "b": {"300 K": [-41, -41, -40, -19], "600 K": [-81, -81, -81, -52], "900 K": [-112, -112, -112, -89]}, "c": {"300 K": [3, 4, 5, 14], "600 K": [12, 12, 13, 23], "900 K": [13, 13, 16, 26]}}, "conductivity_over_relaxation_time_1e18_per_ohm_m_s": {"300 K": [60, 60, 60, 73], "600 K": [63, 63, 63, 74], "900 K": [68, 68, 68, 75]}, "conductivity_over_relaxation_time_by_axis_1e18_per_ohm_m_s": {"a": {"300 K": [34, 34, 34, 47], "600 K": [37, 37, 37, 47], "900 K": [41, 41, 41, 48]}, "b": {"300 K": [24, 24, 23, 9.2], "600 K": [25, 25, 23, 11], "900 K": [27, 26, 25, 13]}, "c": {"300 K": [120, 120, 120, 160], "600 K": [130, 130, 130, 160], "900 K": [140, 140, 140, 160]}}, "undoped_seebeck_coefficient_microvolt_per_K": {"300 K": -3, "600 K": -3, "900 K": -7}, "undoped_seebeck_coefficient_with_scattering_by_density_of_states_microvolt_per_K": {"300 K": 38, "600 K": 51, "900 K": 48}, "undoped_seebeck_coefficient_by_axis_microvolt_per_K": {"a": {"300 K": -1, "600 K": 0, "900 K": -4}, "b": {"300 K": -41, "600 K": -81, "900 K": -112}, "c": {"300 K": 3, "600 K": 11, "900 K": 13}}, "undoped_conductivity_over_relaxation_time_1e18_per_ohm_m_s": {"300 K": 60, "600 K": 63, "900 K": 68}, "undoped_conductivity_over_relaxation_time_by_axis_1e18_per_ohm_m_s": {"a": {"300 K": 34, "600 K": 37, "900 K": 41}, "b": {"300 K": 24, "600 K": 25, "900 K": 27}, "c": {"300 K": 120, "600 K": 130, "900 K": 140}}, "undoped_carriers_of_each_sign_per_cm3": {"300 K": 3.4e+20, "600 K": 4.1e+20, "900 K": 5.2e+20}, "fermi_level_below_the_valence_band_top_eV": {"300 K": [0.23, 0.23, 0.25, 0.42], "600 K": [0.25, 0.25, 0.26, 0.42], "900 K": [0.26, 0.26, 0.28, 0.42]}, "conductivity_mass_in_electron_masses": {"300 K": [0.23, 0.23, 0.24, 0.39], "600 K": [0.26, 0.26, 0.27, 0.41], "900 K": [0.31, 0.31, 0.32, 0.44]}, "seebeck_mass_in_electron_masses": {"300 K": [0.5, 0.5, 0.5, 0.48], "600 K": [0.53, 0.53, 0.53, 0.49], "900 K": [0.54, 0.54, 0.54, 0.5]}, "highest_power_factor_over_relaxation_time_1e10_W_per_m_K2_s": {"300 K": 1.2, "600 K": 2.9, "900 K": 3.1}, "doping_at_that_power_factor_per_cm3": {"300 K": 1e+21, "600 K": 1e+21, "900 K": 1e+21}, "seebeck_coefficient_at_that_power_factor_microvolt_per_K": {"300 K": 13, "600 K": 20, "900 K": 20}, "overlap_of_these_bands_eV": 0.39}, "ground_state": {"method": "r²SCAN", "program": "dft", "energy_above_hull_meV_per_atom": 0, "magnetic_order": "none"}, "notes_on_the_results": {"notes": ["The undoped crystal's own electrons and holes change the coefficient by 10 μV/K or more up to 10²⁰ per cm³ at 300 K, up to 10²⁰ at 600 K and up to 10²¹ at 900 K, and the second set's often at heavier doping and lower temperature too. Those values, of which some even have their sign reversed, hang on the overlap, and on giving electrons and holes the same relaxation time. r²SCAN can close a real gap. HSE06 gives these bands no gap.", "The bands have an overlap of 0.39 eV, against an overlap of 0.37 eV without spin–orbit coupling. A narrow gap or an overlap can change much with the method, and these results with it.", "Within 0.3 eV of their top, the valence bands have maxima at a point near k = (0, 0.31, 0.16) (4 valleys) and at a point near k = (0, 1, 0.18) (2 valleys, 0.03 eV lower). Here k is in the reciprocal axes of the conventional cell. Valleys with a barrier of under 15 meV between them count as one.", "If the real crystal has a gap, even HSE06 may leave it too narrow or closed, since the structure was relaxed without one, which can move the bonds that set it.", "The undoped values hang on the overlap, and the coefficient above all on the assumption that electrons and holes have the same relaxation time. At 300, 600 and 900 K the two sets disagree even in its sign, so the bands alone don't settle it.", "The highest power factor is sought among the dopings of 10¹⁷ to 10²¹ per cm³ that give the coefficient the carriers' own sign, and leave the Fermi level within 0.5 eV of the overlap. At 300, 600 and 900 K it is still rising at one of those limits. At 300, 600 and 900 K its coefficient is under 100 μV/K in size, so the carriers' own conduction of heat would leave a poor thermoelectric.", "The remaining notes are on the crystal's structure and ground state.", "Learned potentials relaxed some other structures of this formula and put them higher, and DFT didn't calculate them, so one may still be lower."]}, "run_times": {"this_property": ["r²SCAN+SOC single point with band energies, 4 runs (4 atoms, 384 k-points): from 10 s (bands at 68 k-points) to 22 s (bands at 264 k-points) on 16 vCPUs (AMD EPYC), summing to 68 s.", "BoltzTraP2, band interpolation and Boltzmann transport (4 atoms, 6 bands, 837 irreducible k-points): 32 s on 4 vCPUs (Intel Xeon).", "BoltzTraP2, band interpolation and search for valleys (4 atoms, 6 bands, 837 irreducible k-points): 29 s on 4 vCPUs (Intel Xeon).", "Together these used 22 vCPU-minutes."]}}